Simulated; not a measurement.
{"formula": "C11H15LaO10", "space_group": "P-1", "property": "effective masses", "method": {"name": "r²SCAN+rVV10 without spin–orbit coupling or phonons, as the bare bands' conductivity masses, averaged over each edge's carriers at 300 K", "program": "The DFT code and BoltzTraP2 26.3.1"}, "notes": ["A carrier's mass is the harmonic mean over directions.", "The distance to the next band is the least at one k-point, among the states within 0.1 eV of the edge.", "A density-of-states mass gives the effective density of states at 300 K, and can lie under the conductivity mass where a band isn't parabolic.", "Values are capped at 50 mₑ. A heavier mass is only rough, and the interpolation's noise can make it far too light.", "Coordinates of k are in the reciprocal axes of the conventional cell.", "The remaining notes are on the crystal's structure and ground state.", "In a crystal of molecules, the gap in r²SCAN+rVV10 was typically 35 to 45% narrower than by G₀W₀ in our tests."], "structure": {"cell": {"a": 8.119, "b": 9.237, "c": 10.849, "alpha": 105.73, "beta": 99.37, "gamma": 110.51}, "sites": [["La", "2i", 0.1615, 0.2533, 0.0887], ["H", "2i", 0.0014, 0.7701, 0.2279], ["H", "2i", 0.0123, 0.7478, 0.526], ["H", "2i", 0.1624, 0.5962, 0.2715], ["H", "2i", 0.1873, 0.5607, 0.9941], ["H", "2i", 0.1637, 0.4664, 0.6908], ["H", "2i", 0.2098, 0.6754, 0.7224], ["H", "2i", 0.2395, 0.561, 0.5743], ["H", "2i", 0.3021, 0.0466, 0.323], ["H", "2i", 0.3234, 0.5038, 0.9359], ["H", "2i", 0.333, 0.5746, 0.3424], ["H", "2i", 0.3427, 0.2672, 0.7355], ["H", "2i", 0.4408, 0.8753, 0.2059], ["H", "2i", 0.4523, 0.3212, 0.4423], ["H", "2i", 0.4951, 0.846, 0.0539], ["H", "2i", 0.5244, 0.0476, 0.1546], ["C", "2i", 0.1081, 0.865, 0.528], ["C", "2i", 0.1053, 0.9931, 0.761], ["C", "2i", 0.1523, 0.8829, 0.413], ["C", "2i", 0.1759, 1.0048, 0.6435], ["C", "2i", 0.2448, 0.8735, 0.051], ["C", "2i", 0.2705, 0.0343, 0.4137], ["C", "2i", 0.2538, 0.5783, 0.6795], ["C", "2i", 0.2933, 0.1584, 0.6461], ["C", "2i", 0.3415, 0.1723, 0.5313], ["C", "2i", 0.4393, 0.9155, 0.1199], ["C", "2i", 0.4482, 0.6284, 0.7544], ["O", "2i", 0.0213, 0.8529, 0.766], ["O", "2i", 0.0739, 0.7473, 0.2958], ["O", "2i", 0.134, 0.7228, 0.9939], ["O", "2i", 0.1305, 0.1291, 0.8481], ["O", "2i", 0.19, 0.9865, 0.0523], ["O", "2i", 0.2262, 0.4693, 0.9786], ["O", "2i", 0.2169, 0.5171, 0.2708], ["O", "2i", 0.4216, 0.3087, 0.2925], ["O", "2i", 0.4544, 0.3235, 0.5358], ["O", "2i", 0.4859, 0.6131, 0.8671]], "relaxed_in": "r²SCAN+rVV10", "starting_structure": "a measured one from the Crystallography Open Database"}, "values": {"electron_mass_mₑ": 8.6, "electron_masses_by_direction_mₑ": {"at 20° from [10−1]": 4.5, "at 4° from [101]": 8.1, "normal to the ac plane": "over 50"}, "electron_density_of_states_mass_mₑ": 8.1, "effective_density_of_conduction_states_at_300_K_per_cm3": 5.8e+20, "conduction_bottom_at": "zone-boundary point k = (0.5, −0.5, 0)", "distance_to_the_next_conduction_band_eV": 0.15, "hole_mass_mₑ": "over 50", "hole_masses_by_direction_mₑ": {"at 6° from a": "over 50", "at 22° from the normal to the ac plane": "over 50", "normal to the ab plane": "over 50"}, "hole_density_of_states_mass_mₑ": 17, "effective_density_of_valence_states_at_300_K_per_cm3": 1.8e+21, "valence_top_at": "zone-boundary point k = (0.5, −0.5, 0.5)", "distance_to_the_next_valence_band_eV": 0.39}, "ground_state": {"method": "r²SCAN+rVV10", "program": "dft", "energy_above_hull_meV_per_atom": 116, "magnetic_order": "none"}, "notes_on_the_results": {"notes": ["Electrons, whose edge lies at the zone-boundary point k = (0.5, −0.5, 0): 4.49 mₑ at 20° from [10−1], 8.09 at 4° from [101] and 350 normal to the ac plane, with a harmonic mean of 8.60. Their density-of-states mass, with all bands and valleys, is 8.08 mₑ. At the edge's own wavevector, the next band lies 0.33 eV higher. Among the states within 0.1 eV of the edge, that vertical distance falls to about 0.15 eV.", "The valence band comes within 0.02 eV of its top at the zone-boundary point k = (0.5, −0.5, 0) too.", "Holes, whose edge lies at the zone-boundary point k = (0.5, −0.5, 0.5): 89 mₑ at 6° from a, 420 at 22° from the normal to the ac plane and 1700 normal to the ab plane, with a harmonic mean of 210. Their band comes within 0.02 eV of that edge at the zone-boundary point k = (0.5, −0.5, 0), where the gap counts as direct. Their density-of-states mass, with all bands and valleys, is 17.0 mₑ. At the edge's own wavevector, the next band lies 0.44 eV lower. Among the states within 0.1 eV of the edge, that vertical distance falls to about 0.39 eV."], "on_the_method": {"known_error": "We have no test on crystals of molecules or on bands as narrow as its electrons' and holes', whose masses depend strongly on the functional, and whose real carriers often hop as small polarons."}}, "run_times": {"this_property": ["r²SCAN+rVV10 single point with band energies, 5 runs (74 atoms, 18 k-points): from 23 s (bands at 1 k-point) to 3.5 min (bands at 320 k-points) on 16 vCPUs, summing to 7.9 min.", "BoltzTraP2, band interpolation and Boltzmann transport (74 atoms, 4 bands, 320 irreducible k-points): 3 s on 4 vCPUs (AMD EPYC).", "Together these used 2.1 vCPU-hours."]}}